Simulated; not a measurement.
{"formula": "SmOI", "space_group": "P4/nmm", "property": "band gap", "method": {"name": "HSE06, without phonons or spin–orbit coupling, but for the values that name the coupling", "program": "our DFT code", "known_error": "In our tests on crystals other than halides to which it gave 4 to 6 eV, HSE06 missed 14 measured band gaps by 0.4 eV on average, nearly always too narrow, and 28 edges of absorption by as much, either way."}, "notes": ["HSE06's band edges were sought on its k-mesh, at points where the ground state's bands lie at or near their edges, and where its own levels pointed to a narrower gap. So a place that symmetry doesn't fix is usually taken from those bands, and is only rough.", "Real 4f levels can lie within the gap, and absorb light below it.", "Coordinates of k are in the reciprocal axes of the conventional cell.", "The remaining notes are on the crystal's structure and ground state.", "Sm is calculated as trivalent, with its 4f electrons held in the core, so their moment and levels are left out. Its PAW file is pslibrary's, regenerated with an added f projector that was set by agreement with VASP.", "Sm's empty 4f level may really lie below the conduction band, and narrow the gap.", "The ground state's values with spin–orbit coupling are our DFT code's without it, plus the changes that VASP finds in r²SCAN, since our DFT code can't add it with our PAW files that hold 4f electrons in the core."], "caution": "The crystal's structure or ground state is in some doubt; see the notes after the results.", "values": {"band_gap_eV": 4.61, "gap_type": "indirect", "valence_top_at": "near k = (0.22, 0, 0)", "conduction_bottom_at": "near k = (0.39, 0.39, 0.01)", "least_direct_gap_eV": 4.71, "least_direct_gap_at": "Γ", "band_gap_with_spin_orbit_eV": 4.24, "least_direct_gap_with_spin_orbit_eV": 4.37}, "structure": {"origin_choice": 2, "cell": {"a": 4.004, "c": 9.206}, "sites": [["Sm", "2c", 0.25, 0.25, 0.1234], ["O", "2a", 0.75, 0.25, 0], ["I", "2c", 0.25, 0.25, 0.6725]], "relaxed_in": "r²SCAN+rVV10", "starting_structure": "a calculated one from the Materials Project"}, "ground_state": {"method": "r²SCAN+rVV10", "program": "our DFT code", "energy_above_hull_meV_per_atom": 0, "band_gap_eV": 3.98, "band_gap_with_spin_orbit_eV": 3.6, "magnetic_order_without_4f_moments": "none"}, "notes_on_the_results": {"notes": ["The gap with spin–orbit coupling is HSE06's, less the 0.37 eV that the coupling takes from the gap in VASP's r²SCAN on this structure. That is only an estimate, and may be too wide, since VASP's band edges weren't searched for. The least direct gap with it is estimated in the same way. The coupling can't be added in our DFT code, since our PAW files with 4f electrons in the core are only scalar-relativistic.", "The remaining notes are on the crystal's structure and ground state.", "Learned potentials relaxed some other structures of this formula and put them higher, and DFT didn't calculate them, so one may still be lower.", "The ground state's band edges weren't searched for again with spin–orbit coupling, so its gap with that may be too wide."]}, "run_times": {"this_property": ["Our DFT code, HSE06 single point with band energies (6 atoms, 36 k-points, bands at 5 k-points): 38 s on 16 vCPUs (Intel Xeon)."]}}